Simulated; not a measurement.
{"series": "Core levels after adsorption of Si(OEt)4 on the close-packed faces of bare metals", "what_changes": "the metal", "about": "These values are gathered from the members' own records, and the series may have further members that aren't given here. A pair of members is compared in the methods that have both. The methods disagree on it if two put it in opposite orders, each by more than any stated margin, and it's otherwise too close to tell if one is within that margin. Signs are counted likewise. A percentage is null where the mean size is within the margin. Agreement between methods doesn't show that they're right.", "quantities": [{"quantity": "Si 2p3/2 binding energy from the Fermi level, in eV", "methods_and_checks": ["Plane-wave PAW DFT in VASP 6.6.1, as the difference of total energies with and without a core hole, corrected on a surface for the hole's periodic images. Each functional takes the same structure, which r²SCAN+rVV10 in our DFT code relaxed, mostly from a learned potential's proposal. Each element's binding energies are tied to one measured line, so the functionals' agreement on their size shows little, and it's their changes between members that test them. The runs have a frozen core, and on our test molecules r²SCAN's 2p shifts of Al, Si, P and S were on average 6 to 7% larger than all-electron PySCF's, by up to 0.6 eV, and some metals' were off by as large a share or more. A small shift whose initial- and final-state parts nearly cancel can be off by a larger one. A member with unlike atoms of an element gives the sort that its note names. Unless the quantity names an element, that atom can be of another element from one member to the next, as the one that binds comes first. Outside metals each face has its own zero, its vacuum level, so a change of binding energy between faces includes that of their potentials, and spectra wouldn't show it as it stands. Members can differ in their site and coverage, and their own records have the known errors."], "members": [{"member": "bare Al(111)", "note": "2p3/2 of Si in Si(OEt)4, bonded to 4 O; its own record has a doubt; its sort is unchecked against measurements. With a hole in every cell the work function is under 2 eV, so the species probably draws too many electrons.", "r²SCAN": 103.8, "RPBE": 103.59, "PBEsol": 103.5}, {"member": "bare Cu(111)", "note": "2p3/2 of Si in Si(OEt)4, bonded to 4 O; its sort is unchecked against measurements", "r²SCAN": 103.05, "RPBE": 102.91, "PBEsol": 102.74}, {"member": "bare Mo(110)", "note": "2p3/2 of Si in Si(OEt)4, bonded to 4 O, and to Mo of the surface; its own record has a doubt; its sort is unchecked against measurements", "r²SCAN": 101.57, "RPBE": 101.51, "PBEsol": 101.49}, {"member": "bare Ru(0001)", "note": "2p3/2 of Si in Si(OEt)4, bonded to 4 O; its own record has a doubt; its sort is unchecked against measurements. With a hole in every cell the work function is under 2 eV, so the species probably draws too many electrons.", "r²SCAN": 103.53, "RPBE": 103.32, "PBEsol": 103.19}, {"member": "bare Rh(111)", "note": "2p3/2 of Si in Si(OEt)4, bonded to 4 O; its own record has a doubt; its sort is unchecked against measurements. With a hole in every cell the work function is under 2 eV, so the species probably draws too many electrons.", "r²SCAN": 103.26, "RPBE": 103.06, "PBEsol": 102.91}, {"member": "bare W(110)", "note": "2p3/2 of Si in Si(OEt)4, bonded to 4 O, and to W of the surface; its own record has a doubt; its sort is unchecked against measurements", "r²SCAN": 101.67, "RPBE": 101.61, "PBEsol": 101.6}, {"member": "bare Ir(111)", "note": "2p3/2 of Si in Si(OEt)4, bonded to 4 O; its sort is unchecked against measurements", "r²SCAN": 102.54, "RPBE": 102.43, "PBEsol": 102.29}], "agreement": {"margin": 0.1, "all methods": {"on_each_member's_sign": {"agree": 7, "disagree": 0}, "on_each_pair's_order": {"agree": 20, "disagree": 0, "too_close_to_tell": 1}}, "RPBE against r²SCAN": {"on_each_member's_sign": {"agree": 7, "disagree": 0}, "on_each_pair's_order": {"agree": 20, "disagree": 0, "too_close_to_tell": 1}, "mean_difference": -0.141, "mean_absolute_difference_as_percent_of_the_mean_size": 0.1, "mean_absolute_difference_in_changes_between_members_as_percent_of_their_mean_size": 7.5}, "PBEsol against r²SCAN": {"on_each_member's_sign": {"agree": 7, "disagree": 0}, "on_each_pair's_order": {"agree": 20, "disagree": 0, "too_close_to_tell": 1}, "mean_difference": -0.243, "mean_absolute_difference_as_percent_of_the_mean_size": 0.2, "mean_absolute_difference_in_changes_between_members_as_percent_of_their_mean_size": 12.8}}}, {"quantity": "shift from free Si(OEt)4's Si bonded to 4 O, in eV", "methods_and_checks": ["Plane-wave PAW DFT in VASP 6.6.1, as the difference of total energies with and without a core hole, corrected on a surface for the hole's periodic images. Each functional takes the same structure, which r²SCAN+rVV10 in our DFT code relaxed, mostly from a learned potential's proposal. Each element's binding energies are tied to one measured line, so the functionals' agreement on their size shows little, and it's their changes between members that test them. The runs have a frozen core, and on our test molecules r²SCAN's 2p shifts of Al, Si, P and S were on average 6 to 7% larger than all-electron PySCF's, by up to 0.6 eV, and some metals' were off by as large a share or more. A small shift whose initial- and final-state parts nearly cancel can be off by a larger one. A member with unlike atoms of an element gives the sort that its note names. Unless the quantity names an element, that atom can be of another element from one member to the next, as the one that binds comes first. Outside metals each face has its own zero, its vacuum level, so a change of binding energy between faces includes that of their potentials, and spectra wouldn't show it as it stands. Members can differ in their site and coverage, and their own records have the known errors."], "members": [{"member": "bare Al(111)", "note": "2p3/2 of Si in Si(OEt)4, bonded to 4 O; counted from free Si(OEt)4's Si bonded to 4 O; its own record has a doubt; its sort is unchecked against measurements. With a hole in every cell the work function is under 2 eV, so the species probably draws too many electrons.", "r²SCAN": 0.36, "RPBE": 0.25, "PBEsol": 0.25}, {"member": "bare Cu(111)", "note": "2p3/2 of Si in Si(OEt)4, bonded to 4 O; counted from free Si(OEt)4's Si bonded to 4 O; its sort is unchecked against measurements", "r²SCAN": 0.4, "RPBE": 0.21, "PBEsol": 0.31}, {"member": "bare Mo(110)", "note": "2p3/2 of Si in Si(OEt)4, bonded to 4 O, and to Mo of the surface; counted from free Si(OEt)4's Si bonded to 4 O; its own record has a doubt; its sort is unchecked against measurements", "r²SCAN": -1.3, "RPBE": -1.35, "PBEsol": -1.13}, {"member": "bare Ru(0001)", "note": "2p3/2 of Si in Si(OEt)4, bonded to 4 O; counted from free Si(OEt)4's Si bonded to 4 O; its own record has a doubt; its sort is unchecked against measurements. With a hole in every cell the work function is under 2 eV, so the species probably draws too many electrons.", "r²SCAN": 1.08, "RPBE": 0.88, "PBEsol": 1.01}, {"member": "bare Rh(111)", "note": "2p3/2 of Si in Si(OEt)4, bonded to 4 O; counted from free Si(OEt)4's Si bonded to 4 O; its own record has a doubt; its sort is unchecked against measurements. With a hole in every cell the work function is under 2 eV, so the species probably draws too many electrons.", "r²SCAN": 0.89, "RPBE": 0.72, "PBEsol": 0.84}, {"member": "bare W(110)", "note": "2p3/2 of Si in Si(OEt)4, bonded to 4 O, and to W of the surface; counted from free Si(OEt)4's Si bonded to 4 O; its own record has a doubt; its sort is unchecked against measurements", "r²SCAN": -0.92, "RPBE": -1.01, "PBEsol": -0.85}, {"member": "bare Ir(111)", "note": "2p3/2 of Si in Si(OEt)4, bonded to 4 O; counted from free Si(OEt)4's Si bonded to 4 O; its sort is unchecked against measurements", "r²SCAN": 0.6, "RPBE": 0.47, "PBEsol": 0.57}], "agreement": {"margin": 0.1, "all methods": {"on_each_member's_sign": {"agree": 7, "disagree": 0}, "on_each_pair's_order": {"agree": 20, "disagree": 0, "too_close_to_tell": 1}}, "RPBE against r²SCAN": {"on_each_member's_sign": {"agree": 7, "disagree": 0}, "on_each_pair's_order": {"agree": 20, "disagree": 0, "too_close_to_tell": 1}, "mean_difference": -0.134, "mean_absolute_difference_as_percent_of_the_mean_size": 16.9, "mean_absolute_difference_in_changes_between_members_as_percent_of_their_mean_size": 6.5}, "PBEsol against r²SCAN": {"on_each_member's_sign": {"agree": 7, "disagree": 0}, "on_each_pair's_order": {"agree": 20, "disagree": 0, "too_close_to_tell": 1}, "mean_difference": -0.0157, "mean_absolute_difference_as_percent_of_the_mean_size": 10.6, "mean_absolute_difference_in_changes_between_members_as_percent_of_their_mean_size": 10.9}}}, {"quantity": "O 1s binding energy from the Fermi level, in eV", "methods_and_checks": ["Plane-wave PAW DFT in VASP 6.6.1, as the difference of total energies with and without a core hole, corrected on a surface for the hole's periodic images. Each functional takes the same structure, which r²SCAN+rVV10 in our DFT code relaxed, mostly from a learned potential's proposal. Each element's binding energies are tied to one measured line, so the functionals' agreement on their size shows little, and it's their changes between members that test them. The runs have a frozen core, and on our test molecules r²SCAN's 2p shifts of Al, Si, P and S were on average 6 to 7% larger than all-electron PySCF's, by up to 0.6 eV, and some metals' were off by as large a share or more. A small shift whose initial- and final-state parts nearly cancel can be off by a larger one. A member with unlike atoms of an element gives the sort that its note names. Unless the quantity names an element, that atom can be of another element from one member to the next, as the one that binds comes first. Outside metals each face has its own zero, its vacuum level, so a change of binding energy between faces includes that of their potentials, and spectra wouldn't show it as it stands. Members can differ in their site and coverage, and their own records have the known errors."], "members": [{"member": "bare Al(111)", "note": "1s of O in Si(OEt)4, bonded to C and Si, and to Al of the surface; its sort is unchecked against measurements", "r²SCAN": 533.6, "RPBE": 533.46, "PBEsol": 533.58}, {"member": "bare Cu(111)", "note": "1s of O in Si(OEt)4, bonded to C and Si, and to Cu of the surface; its sort is unchecked against measurements", "r²SCAN": 532.69, "RPBE": 532.63, "PBEsol": 532.66}, {"member": "bare Mo(110)", "note": "1s of O in Si(OEt)4, bonded to C and Si, and to 2 Mo of the surface; its own record has a doubt; its sort is unchecked against measurements", "r²SCAN": 532.01, "RPBE": 531.97, "PBEsol": 532.15}, {"member": "bare Ru(0001)", "note": "1s of O in Si(OEt)4, bonded to C and Si, and to Ru of the surface; its own record has a doubt; its sort is unchecked against measurements. With a hole in every cell the work function is under 2 eV, so the species probably draws too many electrons.", "r²SCAN": 533.19, "RPBE": 533.06, "PBEsol": 533.13}, {"member": "bare Rh(111)", "note": "1s of O in Si(OEt)4, bonded to C and Si, and to Rh of the surface; its own record has a doubt; its sort is unchecked against measurements. With a hole in every cell the work function is under 2 eV, so the species probably draws too many electrons.", "r²SCAN": 532.86, "RPBE": 532.73, "PBEsol": 532.78}, {"member": "bare W(110)", "note": "1s of O in Si(OEt)4, bonded to C and Si, and to 2 W of the surface; its own record has a doubt; its sort is unchecked against measurements", "r²SCAN": 532.2, "RPBE": 532.19, "PBEsol": 532.37}, {"member": "bare Ir(111)", "note": "1s of O in Si(OEt)4, bonded to C and Si, and to Ir of the surface; its sort is unchecked against measurements", "r²SCAN": 532.25, "RPBE": 532.2, "PBEsol": 532.27}], "agreement": {"margin": 0.1, "all methods": {"on_each_member's_sign": {"agree": 7, "disagree": 0}, "on_each_pair's_order": {"agree": 19, "disagree": 0, "too_close_to_tell": 2}}, "RPBE against r²SCAN": {"on_each_member's_sign": {"agree": 7, "disagree": 0}, "on_each_pair's_order": {"agree": 19, "disagree": 0, "too_close_to_tell": 2}, "mean_difference": -0.08, "mean_absolute_difference_as_percent_of_the_mean_size": 0.0, "mean_absolute_difference_in_changes_between_members_as_percent_of_their_mean_size": 8.8}, "PBEsol against r²SCAN": {"on_each_member's_sign": {"agree": 7, "disagree": 0}, "on_each_pair's_order": {"agree": 20, "disagree": 0, "too_close_to_tell": 1}, "mean_difference": 0.02, "mean_absolute_difference_as_percent_of_the_mean_size": 0.0, "mean_absolute_difference_in_changes_between_members_as_percent_of_their_mean_size": 16.3}}}, {"quantity": "shift from free Si(OEt)4's O bonded to C and Si, in eV", "methods_and_checks": ["Plane-wave PAW DFT in VASP 6.6.1, as the difference of total energies with and without a core hole, corrected on a surface for the hole's periodic images. Each functional takes the same structure, which r²SCAN+rVV10 in our DFT code relaxed, mostly from a learned potential's proposal. Each element's binding energies are tied to one measured line, so the functionals' agreement on their size shows little, and it's their changes between members that test them. The runs have a frozen core, and on our test molecules r²SCAN's 2p shifts of Al, Si, P and S were on average 6 to 7% larger than all-electron PySCF's, by up to 0.6 eV, and some metals' were off by as large a share or more. A small shift whose initial- and final-state parts nearly cancel can be off by a larger one. A member with unlike atoms of an element gives the sort that its note names. Unless the quantity names an element, that atom can be of another element from one member to the next, as the one that binds comes first. Outside metals each face has its own zero, its vacuum level, so a change of binding energy between faces includes that of their potentials, and spectra wouldn't show it as it stands. Members can differ in their site and coverage, and their own records have the known errors."], "members": [{"member": "bare Al(111)", "note": "1s of O in Si(OEt)4, bonded to C and Si, and to Al of the surface; counted from free Si(OEt)4's O bonded to C and Si; its sort is unchecked against measurements", "r²SCAN": 0.12, "RPBE": 0.0, "PBEsol": 0.02}, {"member": "bare Cu(111)", "note": "1s of O in Si(OEt)4, bonded to C and Si, and to Cu of the surface; counted from free Si(OEt)4's O bonded to C and Si; its sort is unchecked against measurements", "r²SCAN": -0.01, "RPBE": -0.19, "PBEsol": -0.08}, {"member": "bare Mo(110)", "note": "1s of O in Si(OEt)4, bonded to C and Si, and to 2 Mo of the surface; counted from free Si(OEt)4's O bonded to C and Si; its own record has a doubt; its sort is unchecked against measurements", "r²SCAN": -0.92, "RPBE": -1.01, "PBEsol": -0.77}, {"member": "bare Ru(0001)", "note": "1s of O in Si(OEt)4, bonded to C and Si, and to Ru of the surface; counted from free Si(OEt)4's O bonded to C and Si; its own record has a doubt; its sort is unchecked against measurements. With a hole in every cell the work function is under 2 eV, so the species probably draws too many electrons.", "r²SCAN": 0.68, "RPBE": 0.49, "PBEsol": 0.65}, {"member": "bare Rh(111)", "note": "1s of O in Si(OEt)4, bonded to C and Si, and to Rh of the surface; counted from free Si(OEt)4's O bonded to C and Si; its own record has a doubt; its sort is unchecked against measurements. With a hole in every cell the work function is under 2 eV, so the species probably draws too many electrons.", "r²SCAN": 0.43, "RPBE": 0.27, "PBEsol": 0.41}, {"member": "bare W(110)", "note": "1s of O in Si(OEt)4, bonded to C and Si, and to 2 W of the surface; counted from free Si(OEt)4's O bonded to C and Si; its own record has a doubt; its sort is unchecked against measurements", "r²SCAN": -0.44, "RPBE": -0.56, "PBEsol": -0.38}, {"member": "bare Ir(111)", "note": "1s of O in Si(OEt)4, bonded to C and Si, and to Ir of the surface; counted from free Si(OEt)4's O bonded to C and Si; its sort is unchecked against measurements", "r²SCAN": 0.25, "RPBE": 0.12, "PBEsol": 0.25}], "agreement": {"margin": 0.1, "all methods": {"on_each_member's_sign": {"agree": 5, "disagree": 0, "too_close_to_tell": 2}, "on_each_pair's_order": {"agree": 20, "disagree": 0, "too_close_to_tell": 1}}, "RPBE against r²SCAN": {"on_each_member's_sign": {"agree": 5, "disagree": 0, "too_close_to_tell": 2}, "on_each_pair's_order": {"agree": 21, "disagree": 0}, "mean_difference": -0.141, "mean_absolute_difference_as_percent_of_the_mean_size": 34.7, "mean_absolute_difference_in_changes_between_members_as_percent_of_their_mean_size": 6.8}, "PBEsol against r²SCAN": {"on_each_member's_sign": {"agree": 5, "disagree": 0, "too_close_to_tell": 2}, "on_each_pair's_order": {"agree": 20, "disagree": 0, "too_close_to_tell": 1}, "mean_difference": -0.00143, "mean_absolute_difference_as_percent_of_the_mean_size": 15.1, "mean_absolute_difference_in_changes_between_members_as_percent_of_their_mean_size": 15.3}}}, {"quantity": "C 1s binding energy from the Fermi level, in eV", "methods_and_checks": ["Plane-wave PAW DFT in VASP 6.6.1, as the difference of total energies with and without a core hole, corrected on a surface for the hole's periodic images. Each functional takes the same structure, which r²SCAN+rVV10 in our DFT code relaxed, mostly from a learned potential's proposal. Each element's binding energies are tied to one measured line, so the functionals' agreement on their size shows little, and it's their changes between members that test them. The runs have a frozen core, and on our test molecules r²SCAN's 2p shifts of Al, Si, P and S were on average 6 to 7% larger than all-electron PySCF's, by up to 0.6 eV, and some metals' were off by as large a share or more. A small shift whose initial- and final-state parts nearly cancel can be off by a larger one. A member with unlike atoms of an element gives the sort that its note names. Unless the quantity names an element, that atom can be of another element from one member to the next, as the one that binds comes first. Outside metals each face has its own zero, its vacuum level, so a change of binding energy between faces includes that of their potentials, and spectra wouldn't show it as it stands. Members can differ in their site and coverage, and their own records have the known errors."], "members": [{"member": "bare Al(111)", "note": "1s of C in Si(OEt)4, bonded to 2 H, O and C; its own record has a doubt; its sort is unchecked against measurements. With a hole in every cell the work function is under 2 eV, so the species probably draws too many electrons.", "r²SCAN": 287.6, "RPBE": 287.5, "PBEsol": 287.46}, {"member": "bare Cu(111)", "note": "1s of C in Si(OEt)4, bonded to 2 H, O and C; its sort is unchecked against measurements", "r²SCAN": 286.71, "RPBE": 286.65, "PBEsol": 286.55}, {"member": "bare Mo(110)", "note": "1s of C in Si(OEt)4, bonded to 2 H, O and C; its own record has a doubt; its sort is unchecked against measurements", "r²SCAN": 286.45, "RPBE": 286.36, "PBEsol": 286.34}, {"member": "bare Ru(0001)", "note": "1s of C in Si(OEt)4, bonded to 2 H, O and C; its own record has a doubt; its sort is unchecked against measurements. With a hole in every cell the work function is under 2 eV, so the species probably draws too many electrons.", "r²SCAN": 286.87, "RPBE": 286.73, "PBEsol": 286.66}, {"member": "bare Rh(111)", "note": "1s of C in Si(OEt)4, bonded to 2 H, O and C; its own record has a doubt; its sort is unchecked against measurements. With a hole in every cell the work function is under 2 eV, so the species probably draws too many electrons.", "r²SCAN": 286.74, "RPBE": 286.61, "PBEsol": 286.52}, {"member": "bare W(110)", "note": "1s of C in Si(OEt)4, bonded to 2 H, O and C; its own record has a doubt; its sort is unchecked against measurements", "r²SCAN": 286.55, "RPBE": 286.5, "PBEsol": 286.48}, {"member": "bare Ir(111)", "note": "1s of C in Si(OEt)4, bonded to 2 H, O and C; its sort is unchecked against measurements", "r²SCAN": 286.11, "RPBE": 286.06, "PBEsol": 285.99}], "agreement": {"margin": 0.1, "all methods": {"on_each_member's_sign": {"agree": 7, "disagree": 0}, "on_each_pair's_order": {"agree": 16, "disagree": 0, "too_close_to_tell": 5}}, "RPBE against r²SCAN": {"on_each_member's_sign": {"agree": 7, "disagree": 0}, "on_each_pair's_order": {"agree": 18, "disagree": 0, "too_close_to_tell": 3}, "mean_difference": -0.0886, "mean_absolute_difference_as_percent_of_the_mean_size": 0.0, "mean_absolute_difference_in_changes_between_members_as_percent_of_their_mean_size": 8.5}, "PBEsol against r²SCAN": {"on_each_member's_sign": {"agree": 7, "disagree": 0}, "on_each_pair's_order": {"agree": 17, "disagree": 0, "too_close_to_tell": 4}, "mean_difference": -0.147, "mean_absolute_difference_as_percent_of_the_mean_size": 0.1, "mean_absolute_difference_in_changes_between_members_as_percent_of_their_mean_size": 12.5}}}, {"quantity": "shift from free Si(OEt)4's C bonded to 2 H, O and C, in eV", "methods_and_checks": ["Plane-wave PAW DFT in VASP 6.6.1, as the difference of total energies with and without a core hole, corrected on a surface for the hole's periodic images. Each functional takes the same structure, which r²SCAN+rVV10 in our DFT code relaxed, mostly from a learned potential's proposal. Each element's binding energies are tied to one measured line, so the functionals' agreement on their size shows little, and it's their changes between members that test them. The runs have a frozen core, and on our test molecules r²SCAN's 2p shifts of Al, Si, P and S were on average 6 to 7% larger than all-electron PySCF's, by up to 0.6 eV, and some metals' were off by as large a share or more. A small shift whose initial- and final-state parts nearly cancel can be off by a larger one. A member with unlike atoms of an element gives the sort that its note names. Unless the quantity names an element, that atom can be of another element from one member to the next, as the one that binds comes first. Outside metals each face has its own zero, its vacuum level, so a change of binding energy between faces includes that of their potentials, and spectra wouldn't show it as it stands. Members can differ in their site and coverage, and their own records have the known errors."], "members": [{"member": "bare Al(111)", "note": "1s of C in Si(OEt)4, bonded to 2 H, O and C; counted from free Si(OEt)4's C bonded to 2 H, O and C; its own record has a doubt; its sort is unchecked against measurements. With a hole in every cell the work function is under 2 eV, so the species probably draws too many electrons.", "r²SCAN": -0.33, "RPBE": -0.41, "PBEsol": -0.43}, {"member": "bare Cu(111)", "note": "1s of C in Si(OEt)4, bonded to 2 H, O and C; counted from free Si(OEt)4's C bonded to 2 H, O and C; its sort is unchecked against measurements", "r²SCAN": -0.43, "RPBE": -0.62, "PBEsol": -0.51}, {"member": "bare Mo(110)", "note": "1s of C in Si(OEt)4, bonded to 2 H, O and C; counted from free Si(OEt)4's C bonded to 2 H, O and C; its own record has a doubt; its sort is unchecked against measurements", "r²SCAN": -0.91, "RPBE": -1.08, "PBEsol": -0.91}, {"member": "bare Ru(0001)", "note": "1s of C in Si(OEt)4, bonded to 2 H, O and C; counted from free Si(OEt)4's C bonded to 2 H, O and C; its own record has a doubt; its sort is unchecked against measurements. With a hole in every cell the work function is under 2 eV, so the species probably draws too many electrons.", "r²SCAN": -0.08, "RPBE": -0.29, "PBEsol": -0.16}, {"member": "bare Rh(111)", "note": "1s of C in Si(OEt)4, bonded to 2 H, O and C; counted from free Si(OEt)4's C bonded to 2 H, O and C; its own record has a doubt; its sort is unchecked against measurements. With a hole in every cell the work function is under 2 eV, so the species probably draws too many electrons.", "r²SCAN": -0.12, "RPBE": -0.3, "PBEsol": -0.18}, {"member": "bare W(110)", "note": "1s of C in Si(OEt)4, bonded to 2 H, O and C; counted from free Si(OEt)4's C bonded to 2 H, O and C; its own record has a doubt; its sort is unchecked against measurements", "r²SCAN": -0.53, "RPBE": -0.7, "PBEsol": -0.59}, {"member": "bare Ir(111)", "note": "1s of C in Si(OEt)4, bonded to 2 H, O and C; counted from free Si(OEt)4's C bonded to 2 H, O and C; its sort is unchecked against measurements", "r²SCAN": -0.32, "RPBE": -0.47, "PBEsol": -0.35}], "agreement": {"margin": 0.1, "all methods": {"on_each_member's_sign": {"agree": 6, "disagree": 0, "too_close_to_tell": 1}, "on_each_pair's_order": {"agree": 17, "disagree": 0, "too_close_to_tell": 4}}, "RPBE against r²SCAN": {"on_each_member's_sign": {"agree": 6, "disagree": 0, "too_close_to_tell": 1}, "on_each_pair's_order": {"agree": 17, "disagree": 0, "too_close_to_tell": 4}, "mean_difference": -0.164, "mean_absolute_difference_as_percent_of_the_mean_size": 42.3, "mean_absolute_difference_in_changes_between_members_as_percent_of_their_mean_size": 14.0}, "PBEsol against r²SCAN": {"on_each_member's_sign": {"agree": 6, "disagree": 0, "too_close_to_tell": 1}, "on_each_pair's_order": {"agree": 17, "disagree": 0, "too_close_to_tell": 4}, "mean_difference": -0.0586, "mean_absolute_difference_as_percent_of_the_mean_size": 15.1, "mean_absolute_difference_in_changes_between_members_as_percent_of_their_mean_size": 12.3}}}, {"quantity": "shift from free Si(OEt)4's C bonded to 3 H and C, in eV", "methods_and_checks": ["Plane-wave PAW DFT in VASP 6.6.1, as the difference of total energies with and without a core hole, corrected on a surface for the hole's periodic images. Each functional takes the same structure, which r²SCAN+rVV10 in our DFT code relaxed, mostly from a learned potential's proposal. Each element's binding energies are tied to one measured line, so the functionals' agreement on their size shows little, and it's their changes between members that test them. The runs have a frozen core, and on our test molecules r²SCAN's 2p shifts of Al, Si, P and S were on average 6 to 7% larger than all-electron PySCF's, by up to 0.6 eV, and some metals' were off by as large a share or more. A small shift whose initial- and final-state parts nearly cancel can be off by a larger one. A member with unlike atoms of an element gives the sort that its note names. Unless the quantity names an element, that atom can be of another element from one member to the next, as the one that binds comes first. Outside metals each face has its own zero, its vacuum level, so a change of binding energy between faces includes that of their potentials, and spectra wouldn't show it as it stands. Members can differ in their site and coverage, and their own records have the known errors."], "members": [{"member": "bare Al(111)", "note": "1s of C in Si(OEt)4, bonded to 3 H and C; counted from free Si(OEt)4's C bonded to 3 H and C; its own record has a doubt; its sort is unchecked against measurements. With a hole in every cell the work function is under 2 eV, so the species probably draws too many electrons.", "r²SCAN": 0.11, "RPBE": -0.1, "PBEsol": -0.02}, {"member": "bare Cu(111)", "note": "1s of C in Si(OEt)4, bonded to 3 H and C; the mean of 3 at -0.43 and 1 at 0.97 in r²SCAN; counted from free Si(OEt)4's C bonded to 3 H and C; its own record has a doubt; its sort is unchecked against measurements", "r²SCAN": -0.08, "RPBE": -0.29, "PBEsol": -0.16}, {"member": "bare Mo(110)", "note": "1s of C in Si(OEt)4, bonded to 3 H and C; counted from free Si(OEt)4's C bonded to 3 H and C; its own record has a doubt; its sort is unchecked against measurements. With a hole in every cell the work function is under 2 eV, so the species probably draws too many electrons.", "r²SCAN": -0.08, "RPBE": -0.21, "PBEsol": -0.07}, {"member": "bare Ru(0001)", "note": "1s of C in Si(OEt)4, bonded to 3 H and C; the mean of 3 at -0.05 and 1 at 1.42 in r²SCAN; counted from free Si(OEt)4's C bonded to 3 H and C; its own record has a doubt; its sort is unchecked against measurements. With a hole in every cell the work function is under 2 eV, so the species probably draws too many electrons.", "r²SCAN": 0.32, "RPBE": 0.1, "PBEsol": 0.26}, {"member": "bare Rh(111)", "note": "1s of C in Si(OEt)4, bonded to 3 H and C; the mean of 3 at -0.12 and 1 at 1.40 in r²SCAN; counted from free Si(OEt)4's C bonded to 3 H and C; its own record has a doubt; its sort is unchecked against measurements. With a hole in every cell the work function is under 2 eV, so the species probably draws too many electrons.", "r²SCAN": 0.26, "RPBE": 0.05, "PBEsol": 0.21}, {"member": "bare W(110)", "note": "1s of C in Si(OEt)4, bonded to 3 H and C; counted from free Si(OEt)4's C bonded to 3 H and C; its own record has a doubt; its sort is unchecked against measurements", "r²SCAN": -0.4, "RPBE": -0.57, "PBEsol": -0.48}, {"member": "bare Ir(111)", "note": "1s of C in Si(OEt)4, bonded to 3 H and C; counted from free Si(OEt)4's C bonded to 3 H and C; its sort is unchecked against measurements", "r²SCAN": -0.33, "RPBE": -0.44, "PBEsol": -0.35}], "agreement": {"margin": 0.1, "all methods": {"on_each_member's_sign": {"agree": 2, "disagree": 0, "too_close_to_tell": 5}, "on_each_pair's_order": {"agree": 17, "disagree": 0, "too_close_to_tell": 4}}, "RPBE against r²SCAN": {"on_each_member's_sign": {"agree": 2, "disagree": 0, "too_close_to_tell": 5}, "on_each_pair's_order": {"agree": 18, "disagree": 0, "too_close_to_tell": 3}, "mean_difference": -0.18, "mean_absolute_difference_as_percent_of_the_mean_size": 79.7, "mean_absolute_difference_in_changes_between_members_as_percent_of_their_mean_size": 15.0}, "PBEsol against r²SCAN": {"on_each_member's_sign": {"agree": 4, "disagree": 0, "too_close_to_tell": 3}, "on_each_pair's_order": {"agree": 17, "disagree": 0, "too_close_to_tell": 4}, "mean_difference": -0.0586, "mean_absolute_difference_as_percent_of_the_mean_size": 27.2, "mean_absolute_difference_in_changes_between_members_as_percent_of_their_mean_size": 16.1}}}, {"quantity": "shift from the substrate's own line, of a surface atom that the species has changed, in eV", "methods_and_checks": ["Plane-wave PAW DFT in VASP 6.6.1, as the difference of total energies with and without a core hole, corrected on a surface for the hole's periodic images. Each functional takes the same structure, which r²SCAN+rVV10 in our DFT code relaxed, mostly from a learned potential's proposal. Each element's binding energies are tied to one measured line, so the functionals' agreement on their size shows little, and it's their changes between members that test them. The runs have a frozen core, and on our test molecules r²SCAN's 2p shifts of Al, Si, P and S were on average 6 to 7% larger than all-electron PySCF's, by up to 0.6 eV, and some metals' were off by as large a share or more. A small shift whose initial- and final-state parts nearly cancel can be off by a larger one. A member with unlike atoms of an element gives the sort that its note names. Unless the quantity names an element, that atom can be of another element from one member to the next, as the one that binds comes first. Outside metals each face has its own zero, its vacuum level, so a change of binding energy between faces includes that of their potentials, and spectra wouldn't show it as it stands. Members can differ in their site and coverage, and their own records have the known errors."], "members": [{"member": "bare Al(111)", "note": "2p3/2 of surface Al bonded to 9 Al, and to O of the species; its sort is unchecked against measurements", "r²SCAN": 0.41, "RPBE": 0.43, "PBEsol": 0.43}, {"member": "bare Cu(111)", "note": "2p3/2 of surface Cu bonded to 9 Cu, and to O of the species; its sort is unchecked against measurements", "r²SCAN": -0.29, "RPBE": -0.31, "PBEsol": -0.32}, {"member": "bare Mo(110)", "note": "3d5/2 of surface Mo bonded to 10 Mo, and to O of the species; its own record has a doubt; its sort is unchecked against measurements", "r²SCAN": -0.04, "RPBE": -0.06, "PBEsol": -0.05}, {"member": "bare Ru(0001)", "note": "3d5/2 of surface Ru bonded to 9 Ru, and to O of the species; its sort is unchecked against measurements", "r²SCAN": -0.24, "RPBE": -0.24, "PBEsol": -0.2}, {"member": "bare Rh(111)", "note": "3d5/2 of surface Rh bonded to 9 Rh, and to O of the species; its sort is unchecked against measurements", "r²SCAN": -0.33, "RPBE": -0.35, "PBEsol": -0.33}, {"member": "bare W(110)", "note": "4f7/2 of surface W bonded to 10 W, and to O of the species; its own record has a doubt; its sort is unchecked against measurements", "r²SCAN": -0.05, "RPBE": -0.04, "PBEsol": -0.03}, {"member": "bare Ir(111)", "note": "4f7/2 of surface Ir bonded to 9 Ir, and to O of the species; its sort is unchecked against measurements", "r²SCAN": -0.33, "RPBE": -0.34, "PBEsol": -0.32}], "agreement": {"margin": 0.1, "all methods": {"on_each_member's_sign": {"agree": 5, "disagree": 0, "too_close_to_tell": 2}, "on_each_pair's_order": {"agree": 14, "disagree": 0, "too_close_to_tell": 7}}, "RPBE against r²SCAN": {"on_each_member's_sign": {"agree": 5, "disagree": 0, "too_close_to_tell": 2}, "on_each_pair's_order": {"agree": 14, "disagree": 0, "too_close_to_tell": 7}, "mean_difference": -0.00571, "mean_absolute_difference_as_percent_of_the_mean_size": 5.9, "mean_absolute_difference_in_changes_between_members_as_percent_of_their_mean_size": 6.6}, "PBEsol against r²SCAN": {"on_each_member's_sign": {"agree": 5, "disagree": 0, "too_close_to_tell": 2}, "on_each_pair's_order": {"agree": 14, "disagree": 0, "too_close_to_tell": 7}, "mean_difference": 0.00714, "mean_absolute_difference_as_percent_of_the_mean_size": 7.7, "mean_absolute_difference_in_changes_between_members_as_percent_of_their_mean_size": 9.5}}}]}